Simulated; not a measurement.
{"formula": "Ca8N4Se", "space_group": "F-43m", "property": "effective masses", "method": {"name": "r²SCAN without spin–orbit coupling or phonons, as the bare bands' conductivity masses, averaged over each edge's carriers at 300 K", "program": "The DFT code and BoltzTraP2 26.3.1", "known_error": "In our tests against HSE06 with spin–orbit coupling, r²SCAN's mean masses were 8% off for the electrons of 12 semiconductors and 13% off for the holes of nine, which were mostly too light."}, "notes": ["The distance to the next band is the least at one k-point, among the states within 0.1 eV of the edge."], "values": {"electron_mass_mₑ": 1.7, "electron_density_of_states_mass_mₑ": 3.8, "effective_density_of_conduction_states_at_300_K_per_cm3": 1.9e+20, "conduction_bottom_at": "L", "distance_to_the_next_conduction_band_eV": 0.48, "hole_mass_mₑ": 2.8, "hole_density_of_states_mass_mₑ": 9.7, "effective_density_of_valence_states_at_300_K_per_cm3": 7.5e+20, "valence_top_at": "L", "distance_to_the_next_valence_band_eV": 1.28}, "structure": {"cell": {"a": 10.618}, "sites": [["Ca", "16e", 0.1467, 0.1467, 0.1467], ["Ca", "16e", 0.6078, 0.6078, 0.6078], ["N", "16e", 0.3759, 0.3759, 0.3759], ["Se", "4a", 0, 0, 0]], "relaxed_in": "r²SCAN", "starting_structure": "a calculated one from the Alexandria database"}, "ground_state": {"method": "r²SCAN", "program": "dft", "energy_above_hull_meV_per_atom": 82, "magnetic_order": "none"}, "notes_on_the_results": {"notes": ["The remaining notes are on the crystal's structure and ground state.", "At its size, the gap in r²SCAN is typically 20 to 40% too narrow, by our tests, and can be under half the real one."]}, "run_times": {"this_property": ["r²SCAN single point with band energies (13 atoms, 3×3×3 k-mesh, bands at 16 k-points): 13 s on 4 vCPUs (AMD EPYC).", "r²SCAN single point with band energies, 4 runs (13 atoms, 3×3×3 k-mesh): from 15 s (bands at 88 k-points) to 36 s (bands at 320 k-points) on 16 vCPUs (AMD EPYC), summing to 99 s.", "BoltzTraP2, band interpolation and Boltzmann transport (13 atoms, 3 bands, 281 irreducible k-points): 5 s on 4 vCPUs (AMD EPYC).", "Together these used 28 vCPU-minutes."]}}